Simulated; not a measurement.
{"formula": "ScNi2Al", "space_group": "Fm-3m", "property": "surface energy and work function", "of": {"face": "(1 1 0)", "termination": "ScNi2Al, with ScNi2Al at 2.12 Å beneath it as cut"}, "method": {"name": "r²SCAN on a slab", "program": "dft", "known_error": "In our r²SCAN tests, work functions were 0.2 eV too low on average and up to 0.7 (37 faces of 16 crystals), and five elements' mean surface energies within 21% of measurement; compounds' are untested."}, "notes": ["The slab has no spin, so any moment that Ni would take up at the face is left out.", "The surface stress is rough: in our test on one face of a metal, it went from 0.8 to 1.9 N/m with the mesh and the thickness.", "The cut breaks 15.7 Ni–Al (2.60 Å), 15.7 Ni–Ni (3.00 Å), 15.7 Sc–Al (3.00 Å) and 15.7 Sc–Ni (2.60 Å) bonds per nm², for the two new faces together.", "The slab is bare and stoichiometric. A learned potential (PET-OMat) chose its cut and starting positions, from which r²SCAN relaxed it. A reconstruction may have been missed, and no other thickness was tried."], "structure": {"cell": {"a": 6.007}, "sites": [["Sc", "4a", 0, 0, 0], ["Ni", "8c", 0.25, 0.25, 0.25], ["Al", "4b", 0.5, 0.5, 0.5]], "relaxed_in": "r²SCAN", "starting_structure": "a calculated one from the Materials Project", "slab": {"atoms": 28, "thickness_A": 14.9, "surface_cell": {"a": 4.25, "b": 6.01, "gamma": 90.0}}}, "values": {"surface_energy_J_per_m2": 1.62, "work_function_eV": 3.94, "tensile_surface_stress_averaged_over_directions_N_per_m": 2.4, "outer_atoms_move_out_from_slab_middle_A": {"Sc": 0.14, "Ni": -0.18, "Al": -0.06}}, "ground_state": {"method": "r²SCAN", "program": "dft", "energy_above_hull_meV_per_atom": 0, "magnetic_order": "none"}, "run_times": {"this_property": ["The learned potential PET-OMat, first guess at the structure, which DFT may not use (4 atoms): 8 s on 4 vCPUs (AMD EPYC).", "The learned potential PET-OMat, screening and relaxations of candidate slabs, 3 runs (at most 112 atoms): from 23 s (1 face) to 89 s (8 faces) on 16 vCPUs, summing to 2.5 min.", "r²SCAN relaxation in a fixed cell, 4 runs (cell with vacuum): from 16 s (20 atoms, 81 k-points, 5 steps) to 39 s (40 atoms, 36 k-points, 4 steps) on 16 vCPUs (AMD EPYC), summing to 1.8 min.", "r²SCAN single point, 4 runs (cell with vacuum): from 20 s (20 atoms, 169 k-points) to 49 s (28 atoms, 117 k-points) on 16 vCPUs (AMD EPYC), summing to 2.3 min.", "r²SCAN single point, 4 runs: from 25 s (4 atoms, 3,211 k-points) to 48 s (4 atoms, 3,627 k-points) on 4 vCPUs (AMD EPYC), summing to 2.3 min.", "Together these used 1.9 vCPU-hours.", "These runs were for 4 cuts of its faces together."]}}